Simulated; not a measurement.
{"formula": "Pd3GeAs", "space_group": "Pmc2_1", "property": "plasma frequency and Fermi velocity", "method": {"name": "r²SCAN", "program": "The DFT code and BoltzTraP2 26.3.1", "known_error": "In our tests on 28 metals, its plasma frequencies missed the measured ones by 13% in the median and were mostly too high, most of all in the magnets Fe and FeSn, at 1.7 and 2.6 times the measured."}, "notes": ["BoltzTraP2 interpolated the bands from 1344 irreducible k-points. The sums over the Fermi surface are at 300 K, without spin–orbit coupling. The plasma frequency is Drude's, unscreened. All electrons are taken to have one mean free path λ, which isn't calculated. Correlations that make electrons heavier are left out."], "values": {"plasma_frequency_eV": 3.99, "rms_fermi_velocity_1e5_m_per_s": 5.47, "resistivity_times_mean_free_path_1e-16_ohm_m2": 18.0, "lowest_plasma_frequency_eV": 3.0, "highest_plasma_frequency_eV": 4.6, "resistivity_times_mean_free_path_along_best_axis_1e-16_ohm_m2": 14.4, "resistivity_times_mean_free_path_along_worst_axis_1e-16_ohm_m2": 28.6}, "structure": {"cell": {"a": 3.939, "b": 7.351, "c": 6.11}, "sites": [["Pd", "2a", 0, 0.0832, 0], ["Pd", "2a", 0, 0.3071, 0.39], ["Pd", "2b", 0.5, 0.1854, 0.6816], ["Ge", "2b", 0.5, 0.1446, 0.256], ["As", "2a", 0, 0.3724, 0.7858]], "relaxed_in": "r²SCAN", "starting_structure": "a calculated one from the Alexandria database"}, "ground_state": {"method": "r²SCAN", "program": "dft", "energy_above_hull_meV_per_atom": 106, "magnetic_order": "none"}, "notes_on_the_results": {"notes": ["The plasma frequency is 4.60 eV along a, 4.21 along c and 3.00 along b, with a root mean square of 3.99. On their own k-mesh, these sums have 0.36 states per eV and atom at the Fermi level.", "The resistivity times λ is 14.4 × 10⁻¹⁶ Ω m² along a, 16.0 along c and 28.6 along b, with a harmonic mean of 18.0."]}, "run_times": {"this_property": ["r²SCAN single point with band energies, 8 runs (10 atoms, 240 k-points): from 21 s (bands at 320 k-points) to 72 s (bands at 672 k-points) on 16 vCPUs, summing to 5.5 min.", "BoltzTraP2, band interpolation and Boltzmann transport, 4 runs (10 atoms, 6 bands): from 4 s (84 irreducible k-points) to 13 s (1,344 irreducible k-points) on 4 vCPUs (AMD EPYC), summing to 26 s.", "Together these used 90 vCPU-minutes."]}}